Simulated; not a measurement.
{"formula": "Yb2ScNbO6", "space_group": "Fm-3m", "property": "band gap", "method": {"name": "HSE06, without phonons or spin–orbit coupling, but for the values that name the coupling", "program": "dft", "known_error": "In our tests on two compounds of divalent ytterbium, HSE06's gap without spin–orbit coupling was 0.3 and 0.85 eV narrower than the measured one."}, "notes": ["The change that spin–orbit coupling makes to the gap is from HSE06 made self-consistent with it.", "HSE06 puts ytterbium's filled 4f levels too high, so a gap that starts from them is too narrow, and far too narrow with the coupling.", "The remaining notes are on the crystal's structure and ground state.", "r²SCAN binds trivalent Yb too weakly, by about 0.6 eV for each Yb atom beyond its usual error, and divalent YbCl₂ by 0.4, in our tests against measurement.", "r²SCAN puts ytterbium's filled 4f states too high, so the real gap may be much wider than r²SCAN's."], "structure": {"cell": {"a": 8.001}, "sites": [["Yb", "8c", 0.25, 0.25, 0.25], ["Sc", "4a", 0, 0, 0], ["Nb", "4b", 0.5, 0.5, 0.5], ["O", "24e", 0.2543, 0, 0]], "relaxed_in": "r²SCAN", "starting_structure": "a calculated one from the Alexandria database"}, "values": {"band_gap_eV": 1.93, "gap_type": "direct", "valence_top_at": "Γ", "conduction_bottom_at": "Γ", "least_direct_gap_eV": 1.93, "band_gap_with_spin_orbit_eV": 1.29, "least_direct_gap_with_spin_orbit_eV": 1.29}, "ground_state": {"method": "r²SCAN", "program": "dft", "energy_above_hull_meV_per_atom": 218, "band_gap_eV": 0.17, "band_gap_with_spin_orbit_eV": 0.0, "magnetic_order": "none"}, "notes_on_the_results": {"notes": ["The remaining notes are on the crystal's structure and ground state.", "Another structure of this formula, one built by analogy with a form of Ca₂ScNbO₆, in space group P2_1/c, lies 197 meV per atom below the crystal.", "Spin–orbit coupling takes the ground state's density of states at the Fermi level from 0.00 to 2.30 per eV per atom."]}, "run_times": {"this_property": ["HSE06 single point with band energies (10 atoms, 5×5×5 k-mesh, bands at 4 k-points): 40 s on 16 vCPUs (AMD EPYC).", "HSE06+SOC single point (10 atoms, 5×5×5 k-mesh): 92 s on 16 vCPUs (AMD EPYC).", "Together these used 35 vCPU-minutes."]}}